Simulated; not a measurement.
{"formula": "KH", "space_group": "Fm-3m", "property": "point defect", "of": {"defect": "interstitial Cu"}, "method": {"name": "r²SCAN supercell at one k-point, searched from several starting structures in PBEsol, corrected for its size, and set against HSE06's band edges", "program": "VASP 6.6.1, with our DFT code for the band edges and the permittivity, and pydefect 0.10.1 for the correction", "known_error": "Twenty-nine levels of Ti to Cu, nearly all in tetrahedral semiconductors, were 0.2 eV from measured ones on average, but both in gaps of over 3.5 eV were 0.8 too high; formation energies were 0.5 eV off for Schottky and Frenkel pairs, nearly all in halides, and a like calculation of neutral oxygen vacancies was 0.8 eV off."}, "notes": ["Charges from +3 to −1 were calculated, in a supercell of 54 atoms whose images lie 12.0 Å apart. There, at one mean-value k-point, away from Γ, VASP relaxed ten defect structures with PBEsol, and then, with r²SCAN, the best at each charge that the defect held. A relaxation stops, often at its first step in the second functional, once it is predicted to gain under 4 meV more in the first or 8 meV in the second, and that gain is counted. One that runs out of steps may have up to 50 meV left. The size correction (after Kumagai and Oba) uses a static permittivity of 7.1.", "Where Cu has a partly filled d or f shell, its levels are less sure, since r²SCAN misplaces such a shell.", "The remaining notes are on the crystal's structure and ground state.", "The gap in r²SCAN is typically 20 to 30% too narrow, by our tests."], "caution": "The crystal's structure or ground state is in some doubt; see the notes after the results.", "structure": {"cell": {"a": 5.658}, "sites": [["K", "4a", 0, 0, 0], ["H", "4b", 0.5, 0.5, 0.5]], "relaxed_in": "r²SCAN", "starting_structure": "a measured one from the Crystallography Open Database"}, "values": {"host_band_gap_eV": 4.5, "stable_charges": [3, 2, 1, -1], "transition_levels": [{"charges": "+3/+2", "above_valence_band_eV": 0.34, "below_conduction_band_eV": 4.16}, {"charges": "+2/+1", "above_valence_band_eV": 0.56, "below_conduction_band_eV": 3.94}, {"charges": "+1/-1", "above_valence_band_eV": 3.82, "below_conduction_band_eV": 0.68}], "formation_energy_with_fermi_level_at_valence_band_top_eV": {"+3": -2.41, "+2": -2.07, "+1": -1.51, "0": 2.72, "-1": 6.14}, "formation_energy_with_fermi_level_in_mid_gap_eV": 0.74, "growth_for_these_energies": {"favours_the_defect": "most", "chemical_potentials_from_elements_at_0_K_eV": {"Cu": 0.0}, "in_equilibrium_with": ["elemental Cu"]}, "unpaired_electrons": {"+3": 0, "+2": 1, "+1": 0, "-1": 0}, "capture_of_a_carrier": {"charge_before": -1, "captures": "hole", "zero_phonon_line_eV": 3.42, "relaxation_energy_eV": 1.05, "mean_phonon_energy_meV": null, "huang_rhys_factor": null, "classical_barrier_to_nonradiative_capture_eV": null, "emission_peak_if_radiative_eV": 2.37, "emission_width_at_300_K_eV": 0.73}}, "ground_state": {"method": "r²SCAN", "program": "our DFT code", "energy_above_hull_meV_per_atom": 0, "magnetic_order": "none"}, "repeats": [{"of": "the study of a defect", "report": ["Where the record gives no value, any figure that this repeat has for it isn't a value either.", "With r²SCAN, our DFT code recomputed the charge states that are stable or nearly so, on VASP's structures, with its own PAW files and elemental energies. The conditions of growth, the permittivity and HSE06's shift of the band edges weren't recomputed. Our DFT code's orbitals weren't examined, so VASP's runs decide which states count, and which of them move with a band edge. VASP's values are in brackets. Counting from the valence-band top, it has (+3/+2) at 0.38 eV (0.34 eV); (+2/+1) at 0.62 eV (0.56 eV); (+1/−1) at 3.83 eV (3.82 eV). The defect's formation energy in mid-gap is 0.66 eV (0.74 eV), and its cost there from its element is 0.66 eV (0.74 eV), and its emission peaks at 2.36 eV (2.37 eV). The band is 0.73 eV wide (0.73 eV) at 300 K, but that keeps the phonons' energy from VASP's forces. The light is that of the transition that was picked from VASP's levels, and its relaxation is 1.05 eV (1.05 eV).", "The repeat doesn't remove any doubt that the notes give."], "run_times": {"this_calculation": ["Our DFT code, r²SCAN single point, 7 runs (1 k-point): from 6 s (54 atoms) to 33 s (55 atoms, spin-polarised, charged cell) on 4 vCPUs, summing to 2.6 min.", "pydefect, finite-size charge corrections, 5 runs: 2 to 3 s each on 4 vCPUs (Intel Xeon), summing to 11 s.", "Our DFT code, r²SCAN single point with band energies (2 atoms, 7×7×7 k-mesh, bands at 26 k-points): 3 s on 4 vCPUs (Intel Xeon).", "Together these used 11 vCPU-minutes."]}}], "notes_on_the_results": {"notes": ["Aligned by the mean electrostatic potential, HSE06's valence-band top lies 0.46 eV below r²SCAN's, and its conduction-band bottom 0.17 eV above r²SCAN's, whose gap is 3.87 eV with the supercell's settings. Unless it is said below, a deep level stays put while those edges move, so its depth changes by that edge's shift.", "The level (+1/−1) takes more than one electron at once (negative U), and there the charge 0 lies 0.41 eV higher.", "At a charge of +1, it has 4 H at 1.70 Å, and 4 H atoms have moved 0.7 to 0.8 Å towards it. At a charge of +2, with one unpaired electron and 64% of the atoms' spin on one Cu, it has 4 H at 1.61 Å, and 4 H atoms have moved 0.9 to 1.0 Å towards it. At a charge of +3, it has 4 H at 1.51 Å, and one H atom has moved 3.4 Å off its site. At a charge of −1, it has 1 H at 1.68 Å, and one H atom has moved 1.9 Å away from it.", "At a charge of −1 the defect can capture a hole from the valence-band top, which frees 3.42 eV. The atoms then rearrange, by 22.2 amu^½ Å in mass-weighted distance, and give 1.05 eV to phonons, so the emission peaks at 2.37 eV. Of that relaxation, 0.45 eV is the correction for the cell's size, mostly for the ions' polarisation beyond it. The motion and its forces are only those within the cell. An atom moves by 1.5 Å or more, so that distance is too long if a like site lies nearer. By the forces that set off that motion, the phonons' mean energy is 85 meV, and so the Huang–Rhys factor is 12. That makes the band 0.70 eV wide at half its height in the cold, and 0.73 eV at 300 K. The two states' parabolas cross 1.3 eV up, which is the classical barrier to capture without light. Any error in HSE06's gap passes into these energies. This capture is at the level (0/−1), 3.42 eV above the valence-band top and 1.08 eV below the conduction-band bottom. That isn't among the levels above, since the state at a charge of 0 misses being stable by 0.41 eV where it comes nearest. In that state, with one unpaired electron and 45% of the atoms' spin on five K, it has 4 H at 1.70 Å, and 4 H atoms have moved 0.7 to 0.8 Å towards it. One pair of parabolas doesn't describe so long a move, so the phonons' energy, the Huang–Rhys factor and the barrier can't be trusted. This isn't the light of a transition within Cu's own d or f shells, which wasn't calculated. The hole is taken from its band's edge, though by this method it first traps itself in this crystal, by 0.85 eV, which would lower the zero-phonon line by as much. In our tests in GaN, this method's emission peaks were 0.15 to 0.9 eV too low.", "With the Fermi level less than 1.51 eV above the valence-band top its energy is below zero, so it would form until it had pushed the Fermi level back.", "The size correction reaches 3.0 eV, so the energy at a charge of +3 is less sure. The level (+3/+2) lies inside r²SCAN's own valence band, and would leave the gap if it moved with that edge to HSE06's. By this method, the last hole at a charge of +3 and +2 is bound hardly more deeply, if at all, than one that traps itself in the perfect crystal, which gains 0.85 eV with its self-interaction avoided. So it may belong or pass to the host, and those charges may not be stable. The charge +2 is stable by only 0.11 eV, which is within this method's error, so it may not be stable at all. Each charge's spin was chosen at a k-point that splits degenerate levels, and in PBEsol unless another came close there, so a higher one may be the true one. Only its likeliest places were calculated, so a lower one may have been missed. Only the nearest neighbours are listed, so longer bonds may be left out. HSE06 often makes so wide a gap too narrow, by a few tenths of an eV or, in the widest, by over 2 eV, so levels may lie further from one edge or both than is given, and one just inside the true gap may be missed. The edges' error also passes into the formation energies of charged states, and of those with a shallow or localised carrier.", "The remaining notes are on the crystal's structure and ground state.", "Learned potentials relaxed some other structures of this formula and put them higher, and DFT didn't calculate them, so one may still be lower."]}, "run_times": {"this_property": ["Our DFT code, r²SCAN single point, 2 runs (2 atoms): 2 s (9×9×9 k-mesh) and 4 s (6×6×6 k-mesh) on 4 vCPUs.", "Our DFT code, HSE06 single point with band energies (2 atoms, 5×5×5 k-mesh, bands at 1 k-point): 2 s on 16 vCPUs (Intel Xeon).", "Our DFT code, r²SCAN single point with band energies (2 atoms, 7×7×7 k-mesh, bands at 4 k-points): 6 s on 4 vCPUs (Intel Xeon).", "Our DFT code, r²SCAN DFPT Γ-point phonons, permittivity and Born charges with their ground state (2 atoms, 6×6×6 k-mesh, further k-points of its own for the field's response): 10 s on 4 vCPUs (Intel Xeon).", "pydefect, finite-size charge corrections, 13 runs: 1 to 3 s each on 4 vCPUs (AMD EPYC), summing to 28 s.", "Its runs, timed or not, include those on the perfect crystal, and any on an element, but not those behind its hull of competing phases."]}}